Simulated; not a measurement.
{"formula": "Nd4S3Br6", "space_group": "C2/c", "property": "band gap", "method": {"name": "HSE06, without phonons or spin–orbit coupling", "program": "our DFT code", "known_error": "In our tests on six semiconductors with 4f electrons in the core, HSE06's gap was narrower than the measured one, mostly an edge of absorption, by 0.35 eV on average and by up to 0.6."}, "notes": ["Real 4f levels can lie within the gap, and absorb light below it.", "Coordinates of k are in the reciprocal axes of the conventional cell.", "The remaining notes are on the crystal's structure and ground state.", "Nd is calculated as trivalent, with its 4f electrons held in the core, so their moment and levels are left out. Its PAW file is pslibrary's, regenerated with an added f projector that was set by agreement with VASP."], "structure": {"cell": {"a": 29.376, "b": 6.849, "c": 7.172, "beta": 94.68}, "sites": [["Nd", "8f", 0.057, 0.1917, 0.4836], ["Nd", "8f", 0.1714, 0.1939, 0.0946], ["S", "4e", 0, 0.9452, 0.25], ["S", "8f", 0.1166, 0.0545, 0.7901], ["Br", "8f", 0.0517, 0.3908, 0.1081], ["Br", "8f", 0.156, 0.4045, 0.4469], ["Br", "8f", 0.2355, 0.0855, 0.8118]], "relaxed_in": "r²SCAN+rVV10", "starting_structure": "a measured one from the Crystallography Open Database"}, "values": {"band_gap_eV": 3.74, "gap_type": "direct", "valence_top_at": "zone-boundary point k = (0.5, 0.5, 0)", "conduction_bottom_at": "zone-boundary point k = (0.5, 0.5, 0)", "least_direct_gap_eV": 3.74}, "ground_state": {"method": "r²SCAN+rVV10", "program": "our DFT code", "energy_above_hull_meV_per_atom": 1, "band_gap_eV": 3.15, "magnetic_order_without_4f_moments": "none"}, "notes_on_the_results": {"notes": ["The valence bands are as high at a point near k = (0.08, 0.42, 0), to within 0.01 eV."]}, "run_times": {"this_property": ["Our DFT code, HSE06 single point with band energies (26 atoms, 9 k-points, bands at 8 k-points): 10 min on 16 vCPUs (AMD EPYC)."]}}